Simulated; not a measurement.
{"formula": "Bi2Ge3O9", "space_group": "P6_3/m", "property": "relaxed structure and ground state", "method": {"name": "revPBE", "program": "dft", "in_general": "The crystal is relaxed with density functional theory in a plane-wave PAW code, using revPBE, a GGA functional, with spin. DFT starts from a learned potential's guess (PET-MAD or PET-OMat) where that lies near the starting structure, and from the starting structure too where the guess goes far. A few collinear magnetic orders are tried wherever a moment survives, and the relaxation keeps the starting symmetry unless such an order lowers it. All this is at 0 K, for perfectly ordered crystals, without zero-point energy, spin–orbit coupling, a Hubbard U or long-range dispersion forces.", "caveats": ["Spin–orbit coupling, which is left out, may narrow this gap. In our tests on 266 insulators with bismuth, pooled over methods from PBE and r²SCAN to hybrids and G₀W₀, it took 0.45 eV off the gap in the median, and up to 1.7."]}, "values": {"volume_Å3_per_atom": 16.79, "density_g_per_cm3": 5.51, "formation_energy_eV_per_atom": -1.379, "band_gap_eV": 3.21, "least_direct_gap_eV": 3.21, "magnetic_order": "none"}, "structure": {"cell": {"a": 7.227, "c": 10.394}, "sites": [["Bi", "4f", "1/3", "2/3", 0.007], ["Ge", "6h", 0.2845, 0.0674, 0.25], ["O", "6h", 0.0611, 0.7991, 0.25], ["O", "12i", 0.0757, 0.6527, 0.6078]], "relaxed_in": "revPBE", "starting_structure": "a measured one from the Crystallography Open Database", "before_relaxation": {"space_group": "P6_3/m", "cell": {"a": 7.006, "c": 9.786}, "sites": [["Bi", "4f", "1/3", "2/3", 0.0264], ["Ge", "6h", 0.2917, 0.0778, 0.25], ["O", "6h", 0.07, 0.803, 0.25], ["O", "12i", 0.082, 0.651, 0.605]]}}, "measured": ["Measured at an unlisted temperature: a = 7.006 Å and c = 9.786 Å (Zeitschrift für Kristallographie, 1979; COD 9008278). The relaxed volume is 13.0% larger. In the measured cell, the relaxed fractional coordinates put every atom within 0.19 Å of its measured place."], "notes_on_the_results": {"notes": ["Relaxed Bi₂Ge₃O₉: space group P6_3/m, 28 atoms in the primitive cell, 16.79 Å³ per atom, 5.51 g/cm³", "Neighbours: Bi has 6 O (3 at 2.17 and 3 at 2.89 Å) [BiO₃ trigonal pyramid]. Ge has 4 O (2 at 1.77, 1 at 1.79 and 1 at 1.80 Å) [GeO₄ tetrahedron, angles 103 to 113°]. O1 has 2 Ge at 1.79 and 1.80 Å (128° apart). O2 has 1 Ge at 1.77 Å and 2 Bi at 2.17 and 2.89 Å. The shortest Ge–Ge distance is 3.22 Å and Bi–Ge 3.63 Å.", "The strongest bonds, judged by their lengths, form layers, and the shortest contact between those is Bi–O at 2.89 Å.", "Formation energy: −1.379 eV per atom, from rhombohedral Bi (space group R-3m), Ge (space group Fd-3m) and O₂ molecules.", "Magnetism: no moments survive from a start with parallel spins.", "Band gap (revPBE): 3.21 eV, direct, at Γ. Spin–orbit coupling, which is left out, may narrow this gap. In our tests on 266 insulators with bismuth, pooled over methods from PBE and r²SCAN to hybrids and G₀W₀, it took 0.45 eV off the gap in the median, and up to 1.7."]}, "run_times": {"this_calculation": ["revPBE single point (28 atoms, 48 k-points, spin-polarised): 23 s on 4 vCPUs (Intel Xeon).", "revPBE relaxation, 2 runs (28 atoms): 9 s (48 k-points, 9 steps) and 11 s (100 k-points, 2 steps) on 16 vCPUs (AMD EPYC).", "revPBE single point with band energies (28 atoms, 48 k-points, bands at 24 k-points): 11 s on 16 vCPUs (AMD EPYC).", "revPBE single point with band energies (28 atoms, 48 k-points, bands at 8 k-points): 11 s on 4 vCPUs (AMD EPYC).", "Together these used 11 vCPU-minutes."]}}